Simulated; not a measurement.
{"formula": "MnFeGe", "space_group": "P-3m1", "property": "surface energy and work function", "of": {"face": "(1 0 -1 0)", "termination": "half a plane of Mn, with FeGe at 1.19 Å beneath it as cut"}, "method": {"name": "r²SCAN on a slab", "program": "dft", "known_error": "In our r²SCAN tests on four faces of Fe and Ni, work functions were 0.25 to 1.0 eV too low, and Fe's mean surface energy matched measurement; other magnets' are untested."}, "notes": ["The slab was started in the crystal's magnetic order, and no other was tried at the face.", "The surface stress is rough: in our test on one face of a metal, it went from 0.8 to 1.9 N/m with the mesh and the thickness.", "The moments are sizes, for each element's outermost atoms, however deep those lie. Each is within a sphere whose radius is about 0.4 of its atom's shortest bond, so a change in that bond at the face changes the value by that alone.", "The cut leaves half of one plane on each side, and a face that ends in a whole plane can have very different values.", "The cut breaks 27.3 Mn–Fe (2.62 to 2.87 Å), 27.3 Mn–Ge (2.70 to 2.76 Å) and 9.1 Fe–Ge (2.41 Å) bonds per nm², for the two new faces together.", "The slab is bare and stoichiometric. A learned potential (PET-OMat) chose its cut and starting positions, from which r²SCAN relaxed it. A reconstruction may have been missed, and no other thickness was tried.", "The remaining notes are on the crystal's structure and ground state.", "r²SCAN puts the magnetic metals Cr, Fe and Co too low in energy beside many of their compounds, so one that has been made can seem unstable, most of all where that element is among its competing phases.", "r²SCAN can give a metal moments that are too large, or that the real one lacks, and can choose the wrong order.", "r²SCAN's large moments on Mn made several metals' volumes over 5% too large in our tests."], "caution": "The crystal's structure or ground state is in some doubt; see the notes after the results.", "values": {"surface_energy_J_per_m2": 1.58, "work_function_eV": 4.31, "tensile_surface_stress_averaged_over_directions_N_per_m": 1.2, "outer_atoms_move_out_from_slab_middle_A": {"Mn": -0.2}, "moment_within_spheres_of_topmost_atoms_μB": {"Mn": 3.79, "Fe": 2.62}, "their_moment_within_spheres_in_the_crystal_μB": {"Mn": {"least": 3.21, "greatest": 3.74}, "Fe": 1.99}}, "structure": {"cell": {"a": 4.133, "c": 5.323}, "sites": [["Mn", "1a", 0, 0, 0], ["Mn", "1b", 0, 0, 0.5], ["Fe", "2d", "1/3", "2/3", 0.2015], ["Ge", "2d", "1/3", "2/3", 0.7387]], "relaxed_in": "r²SCAN", "starting_structure": "a calculated one from the Open Quantum Materials Database", "slab": {"atoms": 36, "thickness_A": 10.7, "surface_cell": {"a": 5.32, "b": 8.27, "gamma": 90.0}}}, "ground_state": {"method": "r²SCAN", "program": "dft", "energy_above_hull_meV_per_atom": 97, "magnetic_order": "ferrimagnetic"}, "notes_on_the_results": {"notes": ["Another cut of this face gives 1.59 J/m².", "The remaining notes are on the crystal's structure and ground state.", "The crystal's relaxation began in space group P6_3/mmc with 6 atoms in the primitive cell, and didn't keep that symmetry.", "The crystal lies 97 meV per atom above another structure of this formula, one built by analogy with a form of MnNiGe, in space group Pnma.", "Against the structure on which the magnetic orders were first compared, the lowest one's relaxation strains the crystal by up to 1.3% and shifts atoms by up to 0.26 Å."]}, "run_times": {"this_property": ["The learned potential PET-OMat, first guess at the structure, which DFT may not use (6 atoms): 11 s on 4 vCPUs (Intel Xeon).", "The learned potential PET-OMat, screening and relaxations of candidate slabs, 3 runs (at most 96 atoms): from 28 s (1 face) to 3.7 min (12 faces) on 16 vCPUs, summing to 5.0 min.", "r²SCAN relaxation in a fixed cell, 6 runs (spin-polarised, cell with vacuum): from 2.6 min (18 atoms, 63 k-points, 5 steps) to 2.0 h (48 atoms, 30 k-points, 18 steps) on 16 vCPUs, summing to 3.3 h.", "r²SCAN single point, 11 runs (spin-polarised): from 18 s (6 atoms, 2,548 k-points) to 9.4 min (36 atoms, 77 k-points, cell with vacuum) on 16 vCPUs, summing to 39 min.", "r²SCAN single point (48 atoms, 63 k-points, spin-polarised, cell with vacuum): 11 min on 32 vCPUs (Intel Xeon).", "Together these used 71 vCPU-hours.", "These runs were for 6 cuts of its faces together."]}}